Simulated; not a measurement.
{"formula": "Fr2K3H5", "space_group": "C2/m", "property": "refractive index and optical absorption", "method": {"name": "r²SCAN+rVV10 by independent particles, moved to HSE06's gap, without excitons, local fields, phonons or spin–orbit coupling", "program": "dft", "known_error": "In our tests on 54 crystals with direct gaps over 1.2 eV, it missed the refractive index measured below the gap by 3% on average, while Abbe numbers were about a quarter too high, and absorption near the edge was often only half the measured."}, "notes": ["The onsets share the error of HSE06's gap. In our tests on 150 semiconductors to which it gave 1 to 4 eV, HSE06 missed the measured gap by 0.3 eV on average, and was up to about 1 eV too narrow in ionic ones.", "Coordinates of k are in the reciprocal axes of the conventional cell.", "The remaining notes are on the crystal's structure and ground state.", "Nearly all the compounds of Fr from which the hull is built are copies of like elements' compounds, so a missing competing phase is likelier than usual.", "The gap in r²SCAN+rVV10 is typically 20 to 30% too narrow, by our tests."], "structure": {"cell": {"a": 14.664, "b": 4.25, "c": 10.506, "beta": 125.49}, "sites": [["Fr", "4i", 0.1743, 0, 0.7679], ["K", "2a", 0, 0, 0], ["K", "4i", 0.3868, 0, 0.6227], ["H", "2d", 0, 0.5, 0.5], ["H", "4i", 0.1925, 0, 0.3161], ["H", "4i", 0.4159, 0, 0.0878]], "relaxed_in": "r²SCAN+rVV10", "starting_structure": "a guess, made by putting other elements into another crystal's structure, with its cell estimated from like compounds, by learned potentials and a fit to DFT's volumes"}, "values": {"refractive_index_at_long_wavelengths": 1.69, "electronic_permittivity": 2.87, "refractive_index_at_589_nm": 1.75, "refractive_index_at_589_nm_by_polarisation": {"at 11° from c": 1.75, "at 25° from a": 1.75, "along b": 1.76}, "birefringence_at_long_wavelengths": 0.012, "birefringence_at_589_nm": 0.014, "abbe_number": 16, "onset_of_direct_absorption_at_1_per_μm_eV": 3.69, "onset_above_band_gap_eV": 0.07, "onset_of_direct_absorption_at_10_per_μm_eV": 4.23, "direct_absorption_at_589_nm_per_μm": 0, "efficiency_of_an_ideal_solar_cell_0.5_μm_thick_by_direct_absorption_percent": 0.6}, "ground_state": {"method": "r²SCAN+rVV10", "program": "dft", "energy_above_hull_meV_per_atom": 16, "magnetic_order": "none"}, "notes_on_the_results": {"notes": ["Every transition is moved up by 0.62 eV, which makes the least direct gap 3.65 eV, as in HSE06. The band gap in HSE06 is 3.62 eV, and without phonons nothing is absorbed between the two.", "The transition across r²SCAN+rVV10's least direct gap, at the zone-boundary point k = (1, 0, −0.5), is allowed: its Kane energy 2|p|²/m is 1.32 eV, as a mean over polarisations.", "Some polarisation reaches 1 per μm at 3.66 eV, and at 4.16 eV all of them do, a spread of 0.50 eV. The first polarisation lies at 14° from c and the last along b, 90° apart.", "Up to 11 eV, the mean ε₂, smoothed by 0.1 eV, has peaks of 3.0 at 4.6 eV and 2.8 at 6.6 eV."]}, "run_times": {"this_property": ["HSE06 single point with band energies (10 atoms, 24 k-points, bands at 2 k-points): 10 s on 16 vCPUs (Intel Xeon).", "r²SCAN+rVV10 single point with independent-particle optics, 2 runs (10 atoms, 81 k-points): 46 s (1 k-point for the optics, 22 empty bands) and 11 min (49 empty bands, k·p interpolation between the k-points) on 4 vCPUs (Intel Xeon).", "Together these used 48 vCPU-minutes."]}}